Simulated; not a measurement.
{"formula": "Mg30ZnNiO32", "space_group": "P4/mmm", "property": "band gap and magnetic moments under pressure", "method": {"name": "r²SCAN+U (U = 2.4 eV on Ni), from cells of slightly less and more volume with the shape and atoms relaxed, at 0 K", "program": "dft", "known_error": "In our tests of r²SCAN on nine mostly stiff crystals without moments, the gap's dE/d ln V was on average 1.0 eV from the measured one and its dE/dP 7 meV per GPa, though a soft crystal's error per GPa can be many times that, and those tests say nothing of a magnet's slopes."}, "notes": ["The remaining notes are on the crystal's structure and ground state.", "In our tests on oxides of divalent Mn or Ni, the gap in r²SCAN with a U was mostly too narrow, by up to 1.8 eV.", "r²SCAN+U can choose the wrong magnetic order, or give one to a crystal that really has none."], "caution": "The crystal's structure or ground state is in some doubt; see the notes after the results.", "values": {"gap_slope_with_pressure_meV_per_GPa": 10.0, "gap_slope_with_log_volume_eV": -1.69, "least_direct_gap_slope_with_log_volume_eV": null, "log_moment_slope_with_log_volume": null, "hydrostatic_bulk_modulus_GPa": 169}, "structure": {"cell": {"a": 8.411, "c": 8.411}, "sites": [["Mg", "1a", 0, 0, 0], ["Mg", "1c", 0.5, 0.5, 0], ["Mg", "2e", 0, 0.5, 0.5], ["Mg", "2f", 0, 0.5, 0], ["Mg", "4j", 0.2501, 0.2501, 0], ["Mg", "4k", 0.2505, 0.2505, 0.5], ["Mg", "8s", 0.25, 0, 0.2502], ["Mg", "8t", 0.2505, 0.5, 0.2506], ["Zn", "1b", 0, 0, 0.5], ["Ni", "1d", 0.5, 0.5, 0.5], ["O", "2g", 0, 0, 0.2472], ["O", "2h", 0.5, 0.5, 0.2488], ["O", "4i", 0, 0.5, 0.25], ["O", "4l", 0.2502, 0, 0], ["O", "4m", 0.253, 0, 0.5], ["O", "4n", 0.2502, 0.5, 0], ["O", "4o", 0.249, 0.5, 0.5], ["O", "8r", 0.25, 0.25, 0.2504]], "relaxed_in": "r²SCAN+U (U = 2.4 eV on Ni)", "starting_structure": "a calculated one from the Materials Project"}, "ground_state": {"method": "r²SCAN+U", "program": "dft", "energy_above_hull_meV_per_atom": 4, "band_gap_eV": 4.33, "magnetic_order": "ferromagnetic", "kind_of_order_is_decided_in_this_method": false}, "notes_on_the_results": {"notes": ["With 2% less and more volume (steps of 0.02 in ln V), and the shape and atoms relaxed, in the same magnetic order, the pressure changes by +3.52 and −3.24 GPa, which is a bulk modulus of 169 GPa. Each 1% of volume changes a by 0.33% and c by 0.33%.", "The r²SCAN+U gap changes by +33 meV when squeezed and by −35 meV when stretched, so dE/d ln V is −1.69 eV and dE/dP is 10.0 meV per GPa.", "The least direct gap is given no slope, since the cell folds the bands of a smaller one.", "The moments are too weak for a slope, at 0.033 μB per atom. From the squeezed cell to the stretched one, the integral of the spin density's size is 0.033, 0.033 and 0.033 μB per atom.", "The remaining notes are on the crystal's structure and ground state.", "The magnetic order is undecided, since the lowest states are too close to rank with confidence. The spins lie 8.4 Å or more apart and hardly couple, so they would be paramagnetic at all but the lowest temperatures.", "The gap depends on the order: in r²SCAN+U and on the same k-points, another state, with opposed spins and no net moment, has a gap that is 0.07 eV wider."]}, "run_times": {"this_property": ["r²SCAN+U relaxation in a fixed cell, 5 runs (64 atoms, 5×5×5 k-mesh, spin-polarised): from 65 s (1 step) to 2.4 min (2 steps) on 16 vCPUs (Intel Xeon), summing to 8.7 min.", "r²SCAN+U single point with band energies, 3 runs (64 atoms, 5×5×5 k-mesh, bands at 26 k-points, spin-polarised): 79 s to 2.2 min each on 16 vCPUs (Intel Xeon), summing to 5.0 min.", "Together these used 3.6 vCPU-hours."]}}